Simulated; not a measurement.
{"formula": "La4AuO7", "space_group": "C2/m", "property": "electric field gradients and quadrupole couplings", "method": {"name": "r²SCAN", "program": "dft", "known_error": "These runs use's own PAW data, which differ from the ground state's."}, "notes": ["The gradients are for atoms at rest. Vzz is the tensor's principal value of largest size. A coupling is the size of eQVzz/h, for the isotope's tabulated quadrupole moment Q (Stone, IAEA, INDC(NDS)-0833, 2021). A site's number counts its element's sites in the structure's order.", "Spin–orbit coupling is left out, which can move the gradients at and beside Au. In our tests it moved some heavy elements' by next to nothing, and Bi's in Bi₂Se₃ by over half."], "caution": "Some of these results are doubtful; see the notes after them.", "values": {"sites": {"La1": {"Vzz_1e21_V_per_m2": 8.98, "asymmetry": 0.07, "isotope": "139La", "quadrupole_coupling_size_MHz": 44.7, "highest_NQR_line_MHz": 9.57}, "La2": {"Vzz_1e21_V_per_m2": -11.2, "asymmetry": 0.89, "isotope": "139La", "quadrupole_coupling_size_MHz": 56.0, "highest_NQR_line_MHz": 11.0}, "Au": {"Vzz_1e21_V_per_m2": 45.6, "asymmetry": 0.13, "Vzz_axis": "at 88° to its shortest bond (to O)", "isotope": "197Au", "quadrupole_coupling_size_MHz": 602, "highest_NQR_line_MHz": 302}, "O1": {"Vzz_1e21_V_per_m2": 14.5, "asymmetry": 0.13, "isotope": "17O", "quadrupole_coupling_size_MHz": 8.97, "highest_NQR_line_MHz": 2.68}, "O2": {"Vzz_1e21_V_per_m2": 9.23, "asymmetry": 0.08, "isotope": "17O", "quadrupole_coupling_size_MHz": 5.71, "highest_NQR_line_MHz": 1.71}, "O3": {"Vzz_1e21_V_per_m2": 0.62, "asymmetry": 0.79, "isotope": "17O", "quadrupole_coupling_size_MHz": 0.386, "highest_NQR_line_MHz": 0.106}, "O4": {"Vzz_1e21_V_per_m2": -0.73, "asymmetry": 0.67, "isotope": "17O", "quadrupole_coupling_size_MHz": 0.453, "highest_NQR_line_MHz": 0.127}}}, "structure": {"cell": {"a": 13.228, "b": 4.251, "c": 9.275, "beta": 133.02}, "sites": [["La", "4i", 0.2493, 0, 0.8391], ["La", "4i", 0.4149, 0, 0.6107], ["Au", "2a", 0, 0, 0], ["O", "2b", 0, 0.5, 0], ["O", "4i", 0.0899, 0, 0.8854], ["O", "4i", 0.1994, 0, 0.5481], ["O", "4i", 0.3642, 0, 0.3037]], "relaxed_in": "r²SCAN", "starting_structure": "a calculated one from the Alexandria database"}, "ground_state": {"method": "r²SCAN", "program": "dft", "energy_above_hull_meV_per_atom": 56, "magnetic_order": "none"}, "notes_on_the_results": {"notes": ["By Löwdin's projections in the DFT code, Au's d orbitals hold 9.27 electrons, and dxy + dx²−y² − (dxz + dyz)/2 − dz² is −0.31, with z along the axis of Vzz. These counts move charge from anions to cations, so they compare only between sites with like neighbours, and to about 0.03 electron. A positive imbalance makes Vzz more positive, but uneven p orbitals, which aren't counted, often outweigh it.", "The gradient at Au is less sure than the known error says. Those of linear gold(I) were 11 to 38% too small, and those of square-planar gold(III) up to 1.9 mm/s off, most of all where the measured one is near zero.", "At La1, La2, O1, O2, O3 and O4, a coarser mesh of k-points may change the gradient by up to a quarter, or by 0.04 × 10²¹ V/m² where it is small.", "Where the asymmetry is near 1, Vzz's sign and axis say little."]}, "run_times": {"this_property": ["r²SCAN single point with electric field gradients (12 atoms, 1,029 k-points): 8.6 min on 4 vCPUs (Intel Xeon).", "r²SCAN single point with electric field gradients on a coarser k-mesh as a check (12 atoms, 540 k-points): 47 s on 4 vCPUs (Intel Xeon).", "r²SCAN single point (12 atoms, 540 k-points): 19 s on 16 vCPUs (AMD EPYC).", "Together these used 43 vCPU-minutes."]}}